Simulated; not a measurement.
{"formula": "LaGaZrO5", "space_group": "C2/c", "property": "relaxed structure and formation energy", "method": {"name": "r²SCAN", "program": "dft", "known_error": "On oxides and halides in our tests, it missed measured formation enthalpies by 0.07 eV per atom and volumes by 1% on average. Its competing phases and elements may have used one too. Put on one zero, their energies agreed within 0.13 meV per atom in nine of ten, but about one magnetic run in fifty ended in another state."}, "notes": ["A learned potential took the relaxation's first steps, and DFT finished it. No distortion of lower symmetry was looked for, except any that an order of spins or orbitals brings, so the crystal may be unstable against one.", "The hull is built from a list of measured and predicted phases of these elements, in the same method. Most of those were relaxed by a learned potential and then loosely by DFT, which in a few left the potential's cell as it was.", "In our tests the cohesive energies of 22 transition metals missed by 0.4 eV per atom on average, and a compound carries its elements' errors in proportion.", "A label such as O1 counts that element's sites, in the structure's order.", "Our list of phases has no other structure of this formula, so none was compared.", "The gap in r²SCAN is typically 20 to 30% too narrow, by our tests."], "values": {"formation_energy_eV_per_atom": -3.232, "energy_above_hull_meV_per_atom": 33, "cohesive_energy_eV_per_atom": 6.57, "band_gap_eV": 4.8, "gap_is_direct": false, "least_direct_gap_eV": 4.85, "density_g_per_cm3": 5.63, "volume_Å3_per_atom": 14.0, "magnetic_order": "none", "dimensions_of_bonding": 3, "is_polar": false, "nearest_neighbours_Å": {"Ga–O": 1.84, "Zr–O": 2.03, "La–O": 2.34}, "neighbours": {"La": "9 O (7 at 2.34 to 2.78 and 2 at 3.31 Å) and 1 Ga at 3.25 Å [2 more O at 3.94 Å]", "Ga": "4 O (2 at 1.84 and 2 at 1.85 Å) [GaO₄ tetrahedron, angles 101 to 117°]", "Zr": "6 O (2 at 2.03, 2 at 2.11 and 2 at 2.14 Å) [ZrO₆ octahedron, angles 83 to 97°]", "O1": "2 Zr at 2.03 Å (134° apart) and 1 La at 2.34 Å", "O2": "1 Ga at 1.84 Å, 1 Zr at 2.14 Å (Ga–O–Zr 125°) and 2 La at 2.51 and 2.78 Å", "O3": "1 Ga at 1.85 Å, 1 Zr at 2.11 Å (Ga–O–Zr 135°) and 2 La at 2.51 and 3.31 Å"}, "shortest_distances_of_other_pairs_Å": {"Ga–Zr": 3.54, "La–Zr": 3.59, "Zr–Zr": 3.74}, "lowest_mixture_of_other_formulas": [{"formula": "La2Zr2O7", "space_group": "Fd-3m", "share_of_atoms": 0.688, "formation_energy_eV_per_atom": -3.801, "structure_is_from": "the Materials Project"}, {"formula": "Ga2O3", "space_group": "C2/m", "share_of_atoms": 0.312, "formation_energy_eV_per_atom": -2.087, "structure_is_from": "the Materials Project"}], "energy_above_that_mixture_meV_per_atom": 33}, "structure": {"cell": {"a": 6.886, "b": 9.394, "c": 7.479, "beta": 112.22}, "sites": [["La", "4e", 0, 0.3339, 0.25], ["Ga", "4e", 0, 0.6803, 0.25], ["Zr", "4a", 0, 0, 0], ["O", "4e", 0, 0.0851, 0.25], ["O", "8f", 0.111, 0.2068, 0.6109], ["O", "8f", 0.1817, 0.4455, 0.9234]], "relaxed_in": "r²SCAN", "before_relaxation": {"source": "a calculated one from the Alexandria database", "space_group": "C2/c", "cell": {"a": 6.988, "b": 9.461, "c": 7.605, "beta": 112.93}, "sites": [["La", "4e", 0, 0.3324, 0.25], ["Ga", "4e", 0, 0.6797, 0.25], ["Zr", "4a", 0, 0, 0], ["O", "4e", 0, 0.0856, 0.25], ["O", "8f", 0.1108, 0.208, 0.6114], ["O", "8f", 0.1815, 0.4489, 0.9202]]}}, "notes_on_the_results": {"notes": ["Through its 9 O, La shares edges with 4 La, 3 Ga and 4 Zr, and corners with 2 Ga and 2 Zr. Through its 4 O, Ga shares edges with 3 La, and corners with 2 La and 4 Zr. Through its 6 O, Zr shares edges with 4 La, and corners with 2 La, 4 Ga and 2 Zr (Zr–O–Zr 134°).", "The formation energy is relative to double hcp La, α-Ga, ω-Zr (lower in r²SCAN than its usual form) and O₂ molecules.", "No moments survive from a start with parallel spins.", "The band gap is indirect, from a point near k = (0.29, 0, −0.22) to Γ. At their nearest, the two edges' k-points lie 0.28 Å⁻¹ apart. The least direct gap lies at Γ. Here k is in the reciprocal axes of the conventional cell."]}, "run_times": {"relaxation_and_ground_state": ["The learned potential PET-MAD, first guess at the structure, which DFT may not use (16 atoms): 8 s on 4 vCPUs (Intel Xeon).", "r²SCAN single point (16 atoms, 45 k-points, spin-polarised): 16 s on 4 vCPUs (AMD EPYC).", "r²SCAN single point (16 atoms, 180 k-points): 12 s on 16 vCPUs (AMD EPYC).", "r²SCAN relaxation (16 atoms, 45 k-points, 5 steps): 10 s on 16 vCPUs (AMD EPYC).", "r²SCAN single point with band energies (16 atoms, 45 k-points, bands at 107 k-points): 13 s on 16 vCPUs (AMD EPYC).", "r²SCAN single point with band energies (16 atoms, 45 k-points, bands at 15 k-points): 12 s on 4 vCPUs (AMD EPYC).", "Together these used 12 vCPU-minutes."]}}